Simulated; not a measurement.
{"material": "amorphous Hf₆₃Y₃₇ oxide", "family": "amorphous high-κ oxides", "design": {"base": "Y", "second": "Hf", "second_percent": 63, "third": null, "third_percent": 0, "fourth": null, "fourth_percent": 0, "nitrogen": 0}, "nominal_atomic_percent": {"Hf": 22.38, "O": 64.48, "Y": 13.14}, "method": "The learned potential PET-MAD-S 1.6 cooled 6 melts of about 101 atoms (starting temperature 4300 to 4500 K) at 96 to 840 K/ps, with its pressure corrected to DFT's, to 45% of their starting temperature, and then to 300 K in a few ps. r²SCAN+rVV10 then relaxed each glass's atoms and volume at 0 K. Springs kept the hot anions from pairing. So fast a quench leaves more disorder than a real glass has, and the composition may really crystallise or unmix. VASP then calculated the cells in r²SCAN+rVV10 at one k-point, without spin. A cell counts as relaxed if no force is over 0.15 eV/Å. A learned potential proposes how the ions follow a strain or a field, and directions in which it slides are pinned. That can leave one cell's modulus a fifth too high. The moduli are Voigt's averages, an upper bound. Neighbours are counted within 1.32 times the cation's usual distance to its three nearest anions, and their means are over the cations. The mean bond length averages each kind of bond's median. The formation energy is from the elements' crystals and molecules, whose runs had their own cutoff and k-meshes, with no correction. The electrons' responses are plain r²SCAN's. The spectrum is of independent electrons on a finer mesh, with the empty bands raised by HSE06's shift. Tauc's line is fitted where α is 30,000 to 200,000 per cm, and no gap is given where it ends well below the cells' lowest transitions. The index is at 633 nm, from ε∞ in a finite field, with that spectrum's dispersion.", "check_against_measurements": {"summary": "Against measurements on dense films and bulk glasses of oxides and oxynitrides, this method's mean error, and its root-mean-square error in a change, were: density 1% low and 5% (45 cases); Young's modulus 18% low and 21% (29 cases); index 1% high and 3% (34 cases); dielectric constant κ 3% low and 37% (76 cases); Tauc gap 13% low and 23% (31 cases, and 1 with no value). Over amorphous materials of all sorts, they were 1% high and 2% for 50 bond lengths, and 1% high and 13% for 53 coordination numbers. No formation energy or thermal conductivity was compared.", "properties": {"density": {"bar": "met", "least_change_taken_as_resolved": "12%"}, "Young's modulus": {"bar": "missed, with an error in a change of 21% (23% among films), against a bar of 11% and 64% for predicting no change", "least_change_taken_as_resolved": "26%"}, "refractive index": {"bar": "missed, with an error in a change of 4.1% among films, against a bar of 3.5% and 19% for predicting no change", "least_change_taken_as_resolved": "7%"}, "dielectric constant κ": {"bar": "missed, with an error in a change of 37% (45% among films), against a bar of 15% and 90% for predicting no change", "least_change_taken_as_resolved": "57%"}, "Tauc gap": {"bar": "missed, with an error in a change of 23%, against a bar of 9% and 39% for predicting no change", "least_change_taken_as_resolved": "26%"}, "mean bond length": {"bar": "missed, with an error in a change of 2.7% among films, against a bar of 2% and 22% for predicting no change", "least_change_taken_as_resolved": "4%"}, "mean coordination number": {"bar": "missed, with an error in a change of 13% (15% among films), against a bar of 10% and 69% for predicting no change", "least_change_taken_as_resolved": "17%"}}}, "density_g_per_cm3": {"mean": 7.899, "standard_error": 0.123, "cells": 6}, "youngs_modulus_gpa": {"mean": 136.984, "standard_error": 12.633, "cells": 6}, "refractive_index": {"mean": 2.054, "standard_error": 0.016, "cells": 4}, "static_dielectric_constant": {"mean": 19.951, "standard_error": 1.187, "cells": 4}, "tauc_gap_ev": {"mean": 5.449, "standard_error": 0.022, "cells": 4}, "mean_coordination": {"mean": 6.465, "standard_error": 0.095, "cells": 6}, "mean_bond_length_angstrom": {"mean": 2.183, "standard_error": 0.005, "cells": 6}, "formation_energy_ev_per_atom": {"mean": -3.793, "standard_error": 0.014, "cells": 6}, "reuss_lower_bound_on_youngs_modulus_gpa": 120.466, "neighbours": {"Hf": {"O": {"number": 6.267, "median_distance_angstrom": 2.099}}, "O": {"Hf": {"number": 2.169, "median_distance_angstrom": 2.099}, "Y": {"number": 1.395, "median_distance_angstrom": 2.314}}, "Y": {"O": {"number": 6.8, "median_distance_angstrom": 2.314}}}, "spectrum": {"note": "Near and below the gap it includes the defect states that so fast a quench leaves.", "photon_energy_ev": [4.4, 4.9, 5.4, 5.9, 6.4, 6.9, 7.4, 7.9, 8.4], "epsilon_2": [0.0, 0.0, 0.018, 0.265, 0.939, 2.273, 3.705, 4.799, 5.337]}, "notes_on_the_results": {"remarks": ["2 of the 6 melts showed Bragg peaks at first, and ended amorphous only when cooled again, faster.", "HSE06's highest filled and lowest empty levels at Γ, which may be a defect's, lie 5.33, 5.49, 5.41, 5.33 eV apart in the cells. It puts the six levels on each side of the gap 1.09 eV further apart, on average, than r²SCAN does.", "Tauc's line is fitted to the cells' mean r²SCAN spectrum of independent electrons, raised by that much, where α is 30,000 to 200,000 cm⁻¹. α first reaches 10,000 cm⁻¹ at 5.70 eV and 100,000 cm⁻¹ at 6.35 eV.", "The cells' own indices are 2.064, 2.093, 2.036, 2.024, and those cells' mean density is 7.984 g/cm³."]}, "run_times": ["melt and quench on the learned potential PET-MAD-S 1.6 (with VASP's single points, to correct its pressure), 6 runs (96 to 104 atoms): 3,754 to 8,834 s each on 4 vCPUs (AMD EPYC, Intel Xeon).", "r²SCAN+rVV10 relaxation in VASP, 6 runs (96 to 104 atoms): 282 to 2,022 s each on 16 vCPUs (AMD EPYC, Intel Xeon).", "r²SCAN response to a field in VASP, 4 runs (96 to 104 atoms): 823 to 2,108 s each on 16 vCPUs (AMD EPYC, Intel Xeon).", "r²SCAN+rVV10 force constants in VASP, 4 runs (96 to 104 atoms): 548 to 1,080 s each on 16 vCPUs (AMD EPYC, Intel Xeon).", "r²SCAN+rVV10 elastic constants in VASP, 6 runs (96 to 104 atoms): 655 to 1,992 s each on 16 vCPUs (AMD EPYC, Intel Xeon).", "HSE06 levels in VASP, 4 runs (96 to 104 atoms): 265 to 337 s each on 16 vCPUs (AMD EPYC, Intel Xeon).", "r²SCAN optical spectrum in VASP, 4 runs (96 to 104 atoms): 811 to 2,467 s each on 16 vCPUs (AMD EPYC)."]}